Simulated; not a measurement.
{"formula": "V5As4", "space_group": "I4/m", "property": "altermagnetism and spin splitting", "method": {"name": "r²SCAN", "program": "dft", "known_error": "Its classing of a given order agreed with a second analysis for all 137 antiferromagnets in our tests, so it is as sure as the calculated order and structure."}, "caution": "The crystal's structure or ground state is in some doubt; see the notes after the results.", "structure": {"cell": {"a": 9.282, "c": 3.242}, "sites": [["V", "2a", 0, 0, 0], ["V", "8h", 0.3078, 0.3763, 0], ["As", "8h", 0.0585, 0.2814, 0]], "relaxed_in": "r²SCAN", "starting_structure": "a calculated one from the Open Quantum Materials Database"}, "values": {"is_altermagnet": false, "largest_spin_moment_within_a_sphere_μB": 0.46}, "ground_state": {"method": "r²SCAN", "program": "dft", "energy_above_hull_meV_per_atom": 36, "magnetic_order": "antiferromagnetic", "kind_of_order_is_decided_in_this_method": false}, "notes_on_the_results": {"notes": ["In the calculated order, spins are opposed in half of the V2–V2 pairs at 3.00 Å and in all at 3.05 Å. An element's sites are numbered as they come in the structure. The real crystal's pattern can be another.", "It isn't an altermagnet, since an inversion takes one spin's atoms to the other's, which makes the two spins' bands the same at every k-point. None of the orders that were searched is one.", "The remaining notes are on the crystal's structure and ground state.", "The magnetic order is undecided, since the lowest states are too close to rank with confidence. DFT often gives a metal weak moments that the real one lacks, so this one's may not be real."]}}